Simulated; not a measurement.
{"formula": "LaYPd3", "space_group": "Cmcm", "property": "orbital make-up of the electronic states", "method": {"name": "r²SCAN, with Löwdin's projections of the states", "program": "our DFT code", "known_error": "In our tests on 61 crystals, our DFT code and VASP agreed within 0.05 eV on a centre and 1 point on a share nine times in ten, but another choice of orbitals often changes a share by 10 to 60% of itself, and typically moves a centre by 0.1 eV, or by 0.3 for an early metal's d and 0.7 for a metal's p."}, "notes": ["Our DFT code projects the states on free atoms' orbitals, made orthogonal by Löwdin's method, and our own script averages over energy, so counts and shares are approximate.", "A shell's centre is the mean energy of the middle 80% of its filled states, over all its element's atoms, and its marks are the means around their 10% and 90% points. Its count includes its share of the bonds, so a formally empty shell has one too.", "Energies are from the Fermi level, and states are counted down to −12 eV, or −17 for La 5d and Y 4d. A shell may have gaps between its marks, so its centre is a mean and needn't be a level. Weight in a distant band can pull a mark far out, and the centre too.", "Densities of states are of both spins, and are converged to about 5%, except beside narrow peaks and in dips. Those at the Fermi level are averaged over about 0.1 eV, so beside a steep edge they take in its tail.", "The rest of the states lies in shells that aren't named, such as most elements' outer s, or in no orbital, as between the atoms. Most metals' empty p shells aren't projected on, so their neighbours' counts and shares take in part of that weight.", "The d shells of La and Y are wide enough to take in part of the neighbours' states, so their weight in the filled states and at the Fermi level can be too high.", "The f shell of La is empty in the free atom, so its count is mixed in from other states, and its weight in the filled states and at the Fermi level depends much on the projection."], "values": {"filled_shells": {"La 5d": {"electrons_per_atom": 1.9, "centre_eV": -2.51, "lower_mark_eV": -4.3, "upper_mark_eV": -0.3}, "La 4f": {"electrons_per_atom": 0.2, "centre_eV": -2.28, "lower_mark_eV": -4.0, "upper_mark_eV": -0.3}, "Y 4d": {"electrons_per_atom": 1.8, "centre_eV": -2.4, "lower_mark_eV": -4.2, "upper_mark_eV": -0.3}, "Pd 4d": {"electrons_per_atom": 9.3, "centre_eV": -3.13, "lower_mark_eV": -4.2, "upper_mark_eV": -1.8}}, "states_at_the_fermi_level_per_eV_per_atom": 0.56, "mean_states_per_eV_per_atom_in_ranges_from_the_fermi_level": {"−1.5 to 0 eV": 0.47, "−0.3 to 0 eV": 0.56, "0 to 0.3 eV": 0.49, "0 to 1.5 eV": 0.75}, "shares_at_the_fermi_level_percent": {"La 5d": 27, "Y 4d": 22, "Pd 4d": 19, "La 4f": 2, "the rest": 29}, "states_at_the_fermi_level_per_eV_per_atom_of_its_element": {"La 5d": 0.75, "La 4f": 0.069, "Y 4d": 0.63, "Pd 4d": 0.18}}, "structure": {"cell": {"a": 3.862, "b": 27.249, "c": 4.29}, "sites": [["La", "4c", 0, 0.0733, 0.25], ["Y", "4c", 0, 0.7941, 0.25], ["Pd", "4c", 0, 0.3741, 0.25], ["Pd", "4c", 0, 0.4711, 0.25], ["Pd", "4c", 0, 0.6872, 0.25]], "relaxed_in": "r²SCAN", "starting_structure": "a calculated one from the Alexandria database"}, "ground_state": {"method": "r²SCAN", "program": "our DFT code", "energy_above_hull_meV_per_atom": 54, "magnetic_order": "none"}, "notes_on_the_results": {"notes": ["Within 1.5 eV of the Fermi level the density of states, per eV and atom and averaged over about 0.1 eV, is highest (0.98) at +1.25 eV. Within 1.5 eV of the Fermi level it is lowest (0.18) at −1.00 eV."]}, "run_times": {"this_property": ["Our DFT code, r²SCAN single point with density of states (10 atoms, 648 k-points, 4,335-point k-mesh for the density of states): 98 s on 16 vCPUs (Intel Xeon)."]}}